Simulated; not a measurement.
{"fragment": "CH3CHCH2", "formula": "C3H6", "face": "Mo(111)", "about": "Part of a network of reactions for the thermal atomic layer deposition of Mo on itself. The slab was cut from the crystal at rev-vdW-DF2's lattice (a = 3.149 Å), and is 9.7 Å thick, with its lowest 50% of atoms held. In rev-vdW-DF2 its surface energy is 8% above that of the lowest face that was tried, (110). In rev-vdW-DF2's tests of this slab with Cl, CO and an adatom, a finer k-mesh than the energies' moved an energy of adsorption by up to 0.03 eV (1.5%), a wider cell (where the site was the same) by 0.010 eV (0.6%), and more held layers by 0.06 eV (3.7%), where the percentages are of those energies' mean size.", "method": "Plane-wave PAW DFT. rev-vdW-DF2 made the structures and vibrations, from starts that learned potentials proposed, and r²SCAN+rVV10, optB88-vdW and RPBE are single points on those structures. optB88-vdW is close kin to rev-vdW-DF2, so their agreement shows little, and RPBE has no dispersion, so it binds large fragments too weakly. A star marks what is adsorbed. Each fragment is alone in its cell on a clean face, where a film that grows is crowded and rough. Energies are electronic, with no zero-point energy unless they say so. The slab is Mo84, with its lowest 42 atoms held, in a cell of 1.20 nm² by 27.5 Å, with a dipole correction. Its k-mesh is 2×2 shifted for structures and 3×3 shifted for energies, which are extrapolated from a Gaussian smearing of 0.2 eV. Each energy had a search for lower electronic states. rev-vdW-DF2's also tested for a magnet, and the other methods have spin only where it found one. Free molecules and solids were relaxed in rev-vdW-DF2 too, in cells and meshes of their own, and each method has one cutoff for them and the slab. Atoms count as bonded within 1.22 times the sum of their covalent radii plus 0.1 Å, and hollows of different stacking aren't told apart. Wavenumbers are with the slab held still, so by the reduced mass the stretch of a bond to one of its atoms is too low, by up to about half where that atom is much the lighter.", "search": "The learned potential PET-MAD relaxed 112 starts, which were made by docking it at random sites. It then tried 64 changes to the lowest. Another learned potential relaxed 144 more starts. DFT relaxed 3 of the proposed structures.", "known_errors": ["Against 9 binding energies of H, O and small molecules on Ru, Rh and Ir, derived from measurements, the mean absolute error was 0.33 eV (29% of the mean size) in rev-vdW-DF2, 0.49 (43%) in r²SCAN+rVV10, 0.33 (29%) in optB88-vdW and 0.29 (25%) in RPBE. In rev-vdW-DF2, all of them were too strong. RPBE's error is mostly that of NH₃ and two alkanes, which it binds too weakly or not at all. In rev-vdW-DF2, 7 differences between them of over 0.2 eV (0.61 on average) were 25% off, and 100% had the right sign. So rev-vdW-DF2 missed our pass mark (0.2 eV and 25%, with differences under 50% off and 85% right in sign). Trends between faces are barely tested. No measured case had a halogen, a precursor or a large ligand, or was on Mo or a compound.", "A random 75 early fragments were searched again, about three times as hard and from another seed. In rev-vdW-DF2 that found a state over 0.1 eV lower (3% of a mean formation energy) in 6 of them, by at most 0.8 eV. The larger ones among them had had about 50 to 65 starts on PET-MAD, where later ones have 112."], "adsorption_energy_eV": {"reaction": "CH3CHCH2(g) → CH3CHCH2*", "rev-vdW-DF2": -1.52, "r²SCAN+rVV10": -1.77, "optB88-vdW": -1.46, "RPBE": -0.54, "range": "1.23 eV, 93% of their mean size (0.31 eV without RPBE)", "signs": "agree"}, "formation_energy_eV": {"reaction": "3 CH4(g) → CH3CHCH2* + 3 H2(g)", "rev-vdW-DF2": 1.31, "r²SCAN+rVV10": 1.4, "optB88-vdW": 1.34, "RPBE": 2.5, "range": "1.19 eV, 73% of their mean size (0.09 eV without RPBE)", "signs": "agree"}, "desorption": {"about": "Whole, by detailed balance with an ideal gas, assuming that every collision sticks with no barrier, on 15 sites a nm². It may react sooner. The adsorbate's atoms vibrate harmonically on a rigid slab, with imaginary modes and those under 50 cm⁻¹ raised to that, which understates the entropy of what is loosely bound.", "°C": [200, 300, 400], "rev-vdW-DF2_zero_point_change_on_adsorbing_eV": -0.04, "free_energy_of_adsorption_at_10_Pa_eV": {"rev-vdW-DF2": [-0.26, 0.01, 0.27], "r²SCAN+rVV10": [-0.51, -0.24, 0.02], "optB88-vdW": [-0.2, 0.07, 0.33], "RPBE": [0.72, 0.99, 1.26]}, "log10_rate_constant_per_s": {"rev-vdW-DF2": [1.3, 4.1, 6.0], "r²SCAN+rVV10": [-1.3, 1.9, 4.2], "optB88-vdW": [1.9, 4.6, 6.5], "RPBE": [11.8, 12.8, 13.4], "range": [13.1, 10.9, 9.2], "range_without_RPBE": [3.2, 2.7, 2.3]}}, "in_rev-vdW-DF2": {"bonded": "C to 2 Mo (×2); H to 1 Mo", "bonds_to_the_slab_Å": {"C1–Mo(s)": [2.29, 2.32], "C4–Mo(s)": [2.31, 2.37], "H5–Mo(s)": [2.14]}, "own_bonds_Å": {"C1–H2": 1.13, "C1–H3": 1.1, "C1–C4": 1.49, "C4–H5": 1.14, "C4–C6": 1.52, "C6–H7": 1.1, "C6–H8": 1.11, "C6–H9": 1.1}, "bader_charge_e": -0.74, "bader_charges_e": {"C1": -0.38, "H2": -0.01, "H3": 0.02, "C4": -0.31, "H5": -0.04, "C6": 0.03, "H7": 0.01, "H8": -0.05, "H9": 0.0}, "work_function_eV": {"clean": 4.27, "with_it": 3.96}, "d_band_centre_of_the_bonded_atoms_when_clean_eV": -0.13, "largest_move_of_a_slab_atom_Å": 0.17, "wavenumbers_cm-1": "73 119 183 220 234 350 363 462 606 829 901 950 979 1065 1095 1173 1212 1338 1351 1384 1417 2574 2658 2805 2920 2966 2985", "poses_and_their_eV_above_it_on_the_structures_mesh": [["C to 2 Mo (×2); H to 1 Mo", 0.0], ["C to 2 Mo (×2); C to 1 Mo", 0.06], ["C to 2 Mo (×2); C to 1 Mo; H to 1 Mo", 0.07]], "structure_Å": "C1 0.00 0.00 1.58; H2 -0.65 0.87 1.88; H3 -0.25 -0.90 2.17; C4 1.44 0.36 1.60; H5 1.54 1.46 1.89; C6 2.34 -0.50 2.47; H7 2.10 -0.38 3.55; H8 2.20 -1.58 2.24; H9 3.41 -0.29 2.31; Mo(s) 0.87 -0.21 -0.56; Mo(s) -1.70 0.23 0.06; Mo(s) 2.62 1.72 0.07"}, "run_times": ["a search for a fragment's poses with the learned potential PET-MAD (93 atoms): 616 s on 16 vCPUs (Intel Xeon).", "relaxations with a learned potential, and not DFT (93 atoms): 30 s on one shared H100.", "rev-vdW-DF2 relaxation of a slab, 4 runs (84 to 93 atoms): 71 to 1,039 s each on 16 vCPUs (AMD EPYC, Intel Xeon).", "rev-vdW-DF2 single point on a slab, with a search for lower electronic states, 4 runs (84 to 93 atoms): 73 to 842 s each on 16 vCPUs (AMD EPYC, Intel Xeon).", "r²SCAN+rVV10 single point on a slab, with a search for lower electronic states, 2 runs (84 to 93 atoms): 220 to 896 s each on 16 vCPUs (AMD EPYC, Intel Xeon).", "optB88-vdW single point on a slab, with a search for lower electronic states, 2 runs (84 to 93 atoms): 70 to 273 s each on 16 vCPUs (AMD EPYC, Intel Xeon).", "RPBE single point on a slab, with a search for lower electronic states, 2 runs (84 to 93 atoms): 80 to 197 s each on 16 vCPUs (AMD EPYC, Intel Xeon).", "rev-vdW-DF2 force constants of an adsorbate by finite differences in the DFT code, 2 runs (93 atoms): 687 to 1,064 s each on 16 vCPUs (AMD EPYC, Intel Xeon)."]}